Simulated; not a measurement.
{"formula": "Co2Zn", "space_group": "I4/mmm", "property": "optical response and colour of a metal", "method": {"name": "r²SCAN", "program": "dft", "known_error": "In our tests on 21 metals, its reflectance near 633 nm missed the measured one by 4 percentage points in the median, but by 19 to 28 in copper, TiN and AuAl₂, and in an earlier test by 38 in VN."}, "notes": ["The spectrum is that of independent particles, without local fields or spin–orbit coupling. The free electrons' damping isn't calculated, but taken as 0.1 eV. The transitions between bands are smeared by 0.1 eV, and their lifetimes, which would smooth peaks and dips, are left out.", "A reflectance is a flat surface's at normal incidence, and the colour is that of its mirror reflection in daylight. They and ε are means over polarisations. The film is free-standing and has that mean ε, and the sunlight is AM1.5G. The sphere is far smaller than the wavelength, and a value for a range is a mean over photon energy. The dip is the lowest clear local minimum from 390 to 750 nm, and its place is only rough.", "These are the figures of the magnetic order that is given, and can change much with that order. The plasma energy and colour can be far off if the moments are false.", "The lowest plasmon is taken as the first energy at which ε₁ rises through zero with an ε₂ under 2, or under 5 if that zero is sharp. The strongest peak of energy loss can lie far higher. Over 8 eV ε₁ often grazes zero, so the plasmon can be many eV wide, and another zero could have counted. Its energy hasn't been tested against measurement.", "The remaining notes are on the crystal's structure and ground state.", "r²SCAN puts the magnetic metals Cr, Fe and Co too low in energy beside many of their compounds, so one that has been made can seem unstable, most of all where that element is among its competing phases.", "r²SCAN can give a metal moments that are too large, or that the real one lacks, and can choose the wrong order."], "caution": "The crystal's structure or ground state is in some doubt; see the notes after the results.", "structure": {"cell": {"a": 2.857, "c": 8.615}, "sites": [["Co", "4e", 0, 0, 0.3201], ["Zn", "2a", 0, 0, 0]], "relaxed_in": "r²SCAN", "starting_structure": "a calculated one from the Alexandria database"}, "values": {"unscreened_plasma_energy_of_free_electrons_eV": 7.24, "least_unscreened_plasma_energy_over_polarisations_eV": 7.04, "polarisation_of_plasmon_and_onset": "none, as they are those of the mean ε", "lowest_plasmon_eV": 14.84, "interband_onset_eV": null, "reflectance_percent": {"450 nm": 53, "550 nm": 60, "633 nm": 56, "650 nm": 57}, "permittivity_at_633_nm": {"ε1": -4.7, "ε2": 16}, "dip_in_reflectance": {"wavelength_nm": 630, "reflectance_percent": 56}, "interband_ε2": {"0.5 eV": 29, "0.75 eV": 17, "1 eV": 15, "1.25 eV": 17, "1.5 eV": 16, "2 eV": 16, "3 eV": 9.9, "5 eV": 7.0}, "plasmonic_quality_−ε1/ε2_at_633_nm": 0.3, "colour_CIELAB": {"L*": 81, "a*": -3, "b*": 5, "C*": 6}, "sunlight_absorbed_by_an_opaque_piece_percent": 32, "daylight_through_a_10_nm_film_percent": 28, "width_of_hyperbolic_range_eV": 0.0, "absorption_of_a_small_sphere_in_water_um2_per_um3": {"400 to 700 nm": 21, "700 to 1350 nm": 5.1}, "mean_interband_ε2_from_800_to_2500_nm": 18}, "ground_state": {"method": "r²SCAN", "program": "dft", "energy_above_hull_meV_per_atom": 58, "magnetic_order": "ferromagnetic"}, "notes_on_the_results": {"notes": ["The free electrons' plasma energy is 7.24 eV (7.3 across c and 7.0 along c). The mean ε₁ first rises through zero at 4.69 eV, but with an ε₂ of 6.8 that is too damped to count as a plasmon. The lowest zero that is sharp, or has little loss, is the plasmon at 14.84 eV.", "Up to 8 eV, the mean ε₂ of the transitions between bands has local peaks of 9.0 at 5.3 eV and 5.8 at 7.0 eV. It is already over 1 at 0.3 eV, the lowest energy that is looked at, so no onset is given. A clear window, in which it stays under 1 just above the plasmon, is looked for only where the plasmon lies under 5 eV.", "At 633 nm, depending on the polarisation, it reflects 59% across c and 50% along c, a contrast of 9 points.", "The absorption of a small sphere of it in water has no strong, clear peak between 0.5 and 5 eV, but rises to 56 μm² per μm³ by 5 eV. The sphere's plasmon needs ε₁ near −3.5 and a small ε₂.", "From 4.03 eV to 5.65 eV, ε₁ is negative for one polarisation and positive for another, and that is the widest of several such stretches. But to count as hyperbolic it has to be larger in size than ε₂ in both, and no such range is 0.05 eV wide. Within that stretch it comes nearest at 4.86 eV, where ε is 1.1 + 7.1i across c and −1.0 + 6.2i along c.", "The remaining notes are on the crystal's structure and ground state.", "The crystal's relaxation moved far from the starting structure.", "The crystal's relaxation began in space group Immm with 3 atoms in the primitive cell, and ended within 0.03 Å of the higher symmetry of space group I4/mmm.", "Another structure of this formula, one from Alexandria in space group I4/mmm too, with much the same sites but 2% smaller in volume, lies 8 meV per atom below the crystal."]}, "run_times": {"this_property": ["r²SCAN single point with independent-particle optics (3 atoms, 6,561 k-points, 49 bands, k·p interpolation between the k-points, spin-polarised): 2.5 min on 4 vCPUs (Intel Xeon)."]}}